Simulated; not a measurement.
{"formula": "Sc2FePd9", "space_group": "P4/mmm", "property": "magnetocrystalline anisotropy and orbital moments", "method": {"name": "r²SCAN with spin–orbit coupling, in the projected form, by second variation, summed by tetrahedra", "program": "dft", "known_error": "On 20 ferromagnetic metals in our tests, given their measured structures and orders, it had the measured easy direction for 16 and the anisotropy constant within a factor of two for 10, but another order can reverse its sign. r²SCAN has no unique form for spins that can tilt. On 60 random magnets with small cells, in the DFT code but with smearing, older PAW data and coarser k-meshes, the spin–orbit part in its multicollinear form, which we trust less, differed from the projected form's by a median of 21%, and had the other sign for 6. In the projected form, second variation came within 10% of self-consistent runs for 56 of the 58 of those that had both."}, "notes": ["The anisotropy is for 0 K, and includes the dipolar energy. We haven't tested the orbital moments against measurements.", "An element's sites are numbered as they come in the structure.", "The remaining notes are on the crystal's structure and ground state.", "r²SCAN puts the magnetic metals Cr, Fe and Co too low in energy beside many of their compounds, so one that has been made can seem unstable, most of all where that element is among its competing phases.", "r²SCAN can give a metal moments that are too large, or that the real one lacks, and can choose the wrong order."], "caution": "Some of these results are doubtful; see the notes after them.", "values": {"anisotropy_constant_MJ_per_m3": -0.039, "anisotropy_energy_meV_per_magnetic_atom": -0.044, "easy_plane_at_right_angles_to": "c", "direction_is_clear_of_the_k_point_error": false, "spin_magnetisation_T": 0.29, "orbital_moments_μB": {"spins along c": {"Fe": 0.06, "Pd1": 0.028, "Pd2": 0.002, "Pd3": 0.005, "Pd4": 0.022}, "spins along a": {"Fe": 0.058, "Pd1": 0.028, "Pd2": 0.002, "Pd3": 0.004, "Pd4": 0.022}}}, "structure": {"cell": {"a": 3.938, "c": 11.81}, "sites": [["Sc", "2g", 0, 0, 0.3302], ["Fe", "1a", 0, 0, 0], ["Pd", "1c", 0.5, 0.5, 0], ["Pd", "2e", 0, 0.5, 0.5], ["Pd", "2h", 0.5, 0.5, 0.3302], ["Pd", "4i", 0, 0.5, 0.159]], "relaxed_in": "r²SCAN", "starting_structure": "a calculated one from the Alexandria database"}, "ground_state": {"method": "r²SCAN", "program": "dft", "energy_above_hull_meV_per_atom": 10, "magnetic_order": "ferromagnetic", "kind_of_order_is_decided_in_this_method": false}, "notes_on_the_results": {"notes": ["Spin–orbit coupling is added to the collinear state by second variation. In r²SCAN the spin moments within atomic spheres are Fe 3.61, Pd1 0.28, Pd3 0.05, Pd4 0.20 μB.", "The spins come out lying in the plane at right angles to c. Along c they cost 0.044 meV per magnetic atom more, so K = −0.0386 MJ/m³, to within about 0.0306 from the k-points and how they are summed. K is too near its error, so which direction is easier isn't settled.", "In meV per magnetic atom, the energy along a less that along c is made of −0.034 from spin–orbit coupling in second variation with smearing, +0.057 from removing the smearing and −0.067 from the dipolar fields between the atoms (without a sample's shape). Half the change in each element's spin–orbit energy is Sc −0.002, Fe +0.002, Pd −0.025. That splits what two elements cause together equally between them, and would add up to the first part if second order were exact. The shares leave out what removing the smearing adds, so they are at best a rough guide to which element causes the anisotropy.", "Orbital moments are means over a site's atoms, projected on orthogonalised (Löwdin) atomic orbitals, in second variation, and positive where parallel to the atom's spin.", "The anisotropy field 2|K|/M would be 0.335 T, but no field, magnetic hardness or energy product is given as a value, since K's sign isn't settled.", "The dipolar part is summed over the spin density of the run without spin–orbit coupling. It leaves out each atom's field on itself, taking an atom to be all the points that lie nearest to it.", "In its projected form, r²SCAN sees the spin density only along the direction that is being tested, so a tilt of the spins away from that direction has no exchange field.", "The finest k-mesh has 1,600 points. The directions' energies are summed on it by tetrahedra, which have no smearing but converge more slowly with the k-mesh. The density, the spin and orbital moments and the elements' shares have a Gaussian smearing of 0.1 eV. The PAW data and the cutoff, of 561 eV, are the defaults of the DFT code.", "The remaining notes are on the crystal's structure and ground state.", "The magnetic order is undecided, since the lowest states are too close to rank with confidence."]}, "run_times": {"this_property": ["r²SCAN single point (12 atoms, 200 k-points, spin-polarised): 46 s on 4 vCPUs (Intel Xeon).", "NumPy and SciPy, dipolar sum over the spin density: 10 s on 4 vCPUs (Intel Xeon).", "r²SCAN single point with force-theorem magnetic anisotropy, continued from the converged state (12 atoms, 200 k-points, 1,600-point k-mesh for the non-self-consistent bands, spin-polarised): 5.8 min on 4 vCPUs (Intel Xeon).", "Together these used 27 vCPU-minutes."]}}